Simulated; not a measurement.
{"film": "amorphous In–Ga–Zn oxide (In:Ga:Zn = 5:1:6)", "defect": "an oxygen vacancy", "method": "Plane-wave PAW DFT in VASP 6.6.1, with the potentials In_d, Ga_d_GW, Zn, O and H, at 450 eV, in a periodic amorphous cell of about 72 metal atoms, made self-consistent at the one k-point (¼, ¼, ¼). Each run begins with a rough one in PBEsol, which in a charged cell gives a BRMIX warning, as it starts from neutral atoms. Every run is a single point at a structure that r²SCAN relaxed in our DFT code, in a cell that a learned potential had quenched. A defect's structure is a minimum from a search about one site. It needn't be the lowest there, nor its charge the stable one. The cell has one defect for about 100 O, and a uniform background cancels any charge. Its O are matched to the perfect film's by the least movement, which also names any vacant site, and a distance from the defect is from the nearest of that site and its H. r²SCAN and LAK are meta-GGAs, and HSE06 is a screened hybrid. A shift is a core electron's binding energy, as XPS sees it, less its element's mean in the perfect cell. An initial-state shift has no hole, and is that of the depth of r²SCAN's 1s level, for the metals too. A shift with the hole comes from the cost in total energy of taking an electron from one atom's O 1s, In 3d, Ga 2p or Zn 2p shell and out of the cell, while the valence electrons relax, without spin, and the atoms and the other core electrons are held. That cost less the 1s level's depth is set against its mean over eight O, or two atoms of that metal, drawn at random from the perfect cell, and the difference is added to the initial-state shift. A defect's cell is aligned with the perfect one on the levels of the half of the atoms that lie furthest from the defect. The atoms described are any hydroxyl's O, the nearest metal to any H on metal and, where electrons are trapped, the nearby metal or pair of metals whose spheres gain most s electrons in r²SCAN. Beside an H, those must also match the metals that hold the electrons in our DFT code. If that leaves no O or no metal, the most changed one is added, which is that within 4 Å whose 1s level the defect moves most, up or down. In, Ga and Zn count as bonded to O within 2.65, 2.35 and 2.5 Å, and to H within 2.45, 2.2 and 2.25, and H to O within 1.3.", "film's_making": "The film is modelled by 7 cubic, periodic and stoichiometric cells of 162 atoms, with no surface and no hydrogen of their own. A learned potential cooled each from a melt, at 10 K/ps from 1,900 to 700 K, at no pressure. 1 more of this film's cells was dropped for beginning to crystallise. r²SCAN relaxed the cells to zero pressure, though a cube keeps a shear stress of about 1 GPa, and aged them: it put a vacancy (neutral, and +2) or a proton at each O, or a hydride beside each metal atom, relaxed, undid that and relaxed again, and kept any form that was over 0.04 eV lower with no O–O or metal–metal bond. A wider search can still find lower ones. A sputtered or ALD film isn't made so, and its structure may differ.", "known_errors": "An initial-state shift can have the wrong sign beside a defect: in our first 450 or so defects, r²SCAN's hole added 0.4 to 1.0 eV at a hydroxyl, and took 0.3 to 1.0 eV from a metal with trapped electrons, 0.2 ± 0.1 from a hydride's metal and 0.1 ± 0.2 from an O beside a vacancy. Beside a charged defect that was alone, with no free carriers, the shifts would be roughly 0.2 eV higher for each positive charge and lower for each negative one, which can be 100% of them, and that isn't added. The few drawn atoms leave the zero of the shifts with a hole unsure by about 0.04 eV, or 8% of a shift of 0.5 eV. In five defects' cells, a cutoff of 600 eV or four k-points moved r²SCAN's shifts by at most 0.01 eV, or 2% of their mean size. Between gases, such shifts were within about 5% of those of PySCF with all electrons, though each metal had only two or three gases. No larger cell was tried, and no second code has repeated a film.", "lab_check": "Against hydroxyls' measured O 1s shifts in eight crystalline hydroxides and oxyhydroxides, r²SCAN's were 14% (0.16 eV) off on average, mostly too small, which passes our bar of 25%. LAK's and HSE06's were 12% off. In amorphous InGaZnO₄, ZnGa₂O₄ and ZnAl₂O₄, seven separations of O 1s from a metal's line, less the same in that metal's own oxide, were 92% (0.23 eV) off in r²SCAN, which misses that bar, though the sources themselves scatter by 0.1 to 0.3 eV. The shifts of metal–metal bonds in GaSe and InSe had the right sign and were 33% too small, but are too few for a test. No shift at a vacancy or a hydride was checked.", "series": "XPS shifts: oxygen vacancies in amorphous In–Ga–Zn oxide (In:Ga:Zn = 5:1:6)", "cell": {"name": "cell 4, site 100", "atoms_with_no_defect": "In30 Ga6 Zn36 O90", "side_Å": 12.75, "film's_density_g/cm³": 6.14}, "charge": "+2", "metals_about_the_vacant_site_in_the_perfect_film": "In2Zn2", "atoms_within_4_Å_of_the_defect_or_described_below,_by_their_numbers_in_this_cell,_xyz_in_Å": "the vacant site: 0.00 0.00 0.00; O 79: -0.40 -1.70 0.36; Zn 49: 0.94 -0.80 1.45; In 19: -0.19 -1.45 -1.68; In 10: 0.62 2.07 -0.88; O 85: 0.18 0.66 -2.40; Zn 52: -2.47 0.72 -0.05; O 156: -1.53 2.17 -0.86; O 78: -2.21 -0.59 -1.65; O 89: 1.11 2.36 1.13; O 111: 2.75 -0.56 0.80; O 139: 1.94 -1.37 -1.80; Ga 33: 3.02 -0.17 -0.97; O 99: 0.55 0.10 3.13; O 92: -2.66 0.14 1.83; O 153: 2.83 1.68 -0.94; In 25: -1.87 1.08 -3.01; In 2: -1.38 0.77 3.39; O 146: 1.17 -2.48 2.56; In 12: -0.50 -3.40 1.68; Ga 30: -3.00 -1.73 1.99; Zn 51: 1.37 -0.15 -3.75", "atoms": [{"line": "O 1s of atom 156", "is": "the most changed O within 4 Å", "neighbours_(and_how_many_O_each_metal_has)": "Zn at 1.91 Å (4 O), In at 2.15 Å (5 O), In at 2.35 Å (6 O), In at 2.43 Å (6 O)", "from_the_defect_Å": 2.79, "in_the_perfect_film": "Zn at 1.93 Å (5 O), In at 2.16 Å (6 O), In at 2.22 Å (6 O), In at 2.41 Å (6 O)", "moved_from_there_Å": 0.11, "initial-state_shift_in_r²SCAN_eV": -0.13, "of_which_the_change_from_the_perfect_film_eV": 0.3, "shift_with_the_hole_eV": {"r²SCAN": -0.28, "LAK": -0.28, "HSE06": -0.28}}, {"line": "In 3d of atom 10", "is": "the most changed metal within 4 Å", "neighbours": "O at 2.09, 2.12, 2.12, 2.15 and 2.24 Å; nearest metal Zn at 2.95 Å", "from_the_defect_Å": 2.34, "in_the_perfect_film": "O at 2.14, 2.16, 2.20, 2.21, 2.22 and 2.26 Å; nearest metal Zn at 3.06 Å", "moved_from_there_Å": 0.12, "initial-state_shift_in_r²SCAN_eV": 0.13, "of_which_the_change_from_the_perfect_film_eV": 0.38, "shift_with_the_hole_eV": {"r²SCAN": 0.09, "LAK": 0.1, "HSE06": 0.14}}], "other_atoms_within_4_Å": {"columns": "the atom (and its neighbours), its distance from the defect in Å, its initial-state shift in r²SCAN, and the change in that from the perfect film, in eV", "rows": ["O 79 (In2Zn, was In2GaZn) 1.78 -0.01 -0.09", "Zn 49 (4 O) 1.91 0.06 0.24", "In 19 (6 O, was 5 O) 2.23 0.14 0.30", "O 85 (In3Zn, was In2Zn2) 2.50 0.11 0.25", "Zn 52 (4 O, was 5 O) 2.57 0.46 0.34", "O 78 (In2Zn2, was In2Zn3) 2.82 -0.07 0.06", "O 89 (In2Zn) 2.84 -0.15 0.23", "O 111 (Ga2Zn) 2.92 0.23 0.23", "O 139 (In2GaZn) 2.98 0.08 -0.07", "Ga 33 (4 O) 3.17 0.10 0.06", "O 99 (InZn3) 3.18 0.14 0.01", "O 92 (In2GaZn) 3.23 0.88 -0.13", "O 153 (In3Ga) 3.42 0.34 0.04", "In 25 (6 O) 3.70 0.22 0.13", "In 2 (4 O) 3.74 0.45 -0.12", "O 146 (In2Zn2) 3.75 -0.24 -0.28", "In 12 (5 O) 3.82 -0.08 -0.06", "Ga 30 (4 O) 3.99 0.15 -0.05", "Zn 51 (6 O, was 5 O) 4.00 -0.29 -0.10"]}, "initial-state_shifts_in_r²SCAN_of_the_cell's_89_O": {"mean_change_from_the_perfect_film_of_the_11_within_4_Å_eV": 0.05, "greatest_eV": {"here": 0.88, "at_the_same_sites_in_the_perfect_film": 1.01}, "number_over_+0.8_eV": {"here": 2, "at_the_same_sites_in_the_perfect_film": 1}}, "rough_addition_to_the_shifts_beside_the_defect_if_it_were_alone,_with_no_background_or_free_carriers,_as_a_point_charge_in_the_film's_calculated_static_permittivity_eV": 0.39, "mean_seconds_for_one_hole_on_16_vCPUs,_with_the_last_two_starting_from_r²SCAN's_orbitals": {"the start in PBEsol": 218, "r²SCAN": 382, "LAK": 437, "HSE06": 2528}, "run_times": ["r²SCAN ground state, with core levels and field gradients, in VASP, 2 runs (161 to 162 atoms): 558 to 754 s each on 16 vCPUs (AMD EPYC).", "single points with a core hole in r²SCAN, then LAK, then HSE06, in VASP, 2 runs (161 atoms): 3,233 to 3,898 s each on 16 vCPUs (AMD EPYC, Intel Xeon).", "LAK ground state, with core levels and field gradients, in VASP (161 atoms): 484 s on 16 vCPUs (AMD EPYC).", "HSE06 ground state, with core levels and field gradients, in VASP (161 atoms): 2,749 s on 16 vCPUs (Intel Xeon)."]}